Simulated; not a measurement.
{"formula": "Sr2TaN3", "space_group": "C2/c", "property": "elastic stiffness", "method": {"name": "r²SCAN, from the stresses under strains of about 1% with the atoms relaxed, at 0 K", "program": "dft", "known_error": "In our tests of r²SCAN on semiconductors and insulators without moments, the bulk modulus was typically 6% from the measured one (167 crystals), and the shear modulus 4%, mostly too high (57)."}, "notes": ["The constants are the independent ones, in Voigt's notation, with x along a and y in the plane of a and b.", "The first three moduli are a polycrystal's, as Hill's means of Reuss's and Voigt's bounds, and they give the sound speeds and the Debye temperature. The hydrostatic bulk modulus is a single crystal's, in the limit of zero pressure. The minimum conductivity is Cahill's estimate of what vibrations alone would carry in the same solid fully disordered, at high temperature, and isn't the crystal's.", "An elastically stable crystal can still have unstable vibrations.", "The values leave out spin–orbit coupling.", "The remaining notes are on the crystal's structure and ground state.", "The gap in r²SCAN is typically 20 to 30% too narrow, by our tests."], "structure": {"cell": {"a": 6.014, "b": 11.276, "c": 12.593, "beta": 92.23}, "sites": [["Sr", "8f", 0.2309, 0.116, 0.4234], ["Sr", "8f", 0.2445, 0.2013, 0.8594], ["Ta", "8f", 0.2347, 0.4982, 0.3364], ["N", "4e", 0, 0.5822, 0.25], ["N", "4e", 0, 0.9999, 0.25], ["N", "8f", 0.1714, 0.3373, 0.3745], ["N", "8f", 0.2117, 0.0934, 0.0411]], "relaxed_in": "r²SCAN", "starting_structure": "a measured one from the Crystallography Open Database"}, "values": {"bulk_modulus_GPa": 76.0, "shear_modulus_GPa": 41.0, "young_modulus_GPa": 104, "poisson_ratio": 0.27, "elastically_stable": true, "elastic_constants_GPa": {"C11": 131, "C12": 41.8, "C13": 39.8, "C22": 157, "C23": 50.6, "C33": 144, "C44": 40.4, "C55": 42.5, "C66": 29.7, "C15": -12.7, "C25": -14.6, "C35": 1.2, "C46": -6.0}, "density_g_per_cm3": 6.2, "hydrostatic_bulk_modulus_GPa": 74.7, "bulk_modulus_bounds_GPa": [74.7, 77.3], "shear_modulus_bounds_GPa": [39.5, 42.5], "universal_anisotropy_index": 0.41, "bulk_over_shear_modulus": 1.85, "young_moduli_along_x_y_z_GPa": [112, 129, 120], "linear_compressibilities_along_x_y_z_per_TPa": [5.45, 3.87, 4.06], "longitudinal_sound_speed_km_per_s": 4.59, "transverse_sound_speed_km_per_s": 2.57, "mean_sound_speed_km_per_s": 2.86, "debye_temperature_K": 327, "minimum_lattice_thermal_conductivity_W_per_m_K": 0.8}, "ground_state": {"method": "r²SCAN", "program": "dft", "energy_above_hull_meV_per_atom": 0, "magnetic_order": "none"}, "notes_on_the_results": {"notes": ["The remaining notes are on the crystal's structure and ground state.", "An estimate puts this formula's other structure higher. It rests on a stored DFT result in the DFT code's r²SCAN+rVV10, shifted by a fit to the scale of the DFT code's r²SCAN. Only the shift depends on a structure that a learned potential relaxed."]}, "run_times": {"this_property": ["r²SCAN relaxation in a fixed cell for the elastic constants, 5 runs (24 atoms, 50 k-points): from 31 s (5 steps) to 3.1 min (6 steps) on 4 vCPUs, summing to 7.1 min.", "r²SCAN relaxation in a fixed cell for the elastic constants, 3 runs (24 atoms, 50 k-points): from 16 s (3 steps) to 34 s (5 steps) on 16 vCPUs, summing to 72 s.", "r²SCAN relaxation in a fixed cell for the elastic constants (24 atoms, 50 k-points, 5 steps): 4 s on one H100 GPU.", "Together these used 48 vCPU-minutes and 4 s of an H100."]}}